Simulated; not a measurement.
{"series": "a molecule that passivates one dangling bond and frees an H atom (at H102, a dangling bond on Ge, backed by three Ge) in a stack of GeO₂ on Ge(001), by the molecule", "what_changes": "the molecule", "about": "These values are gathered from the members' own records, and the series may have further members that aren't given here. A pair of members is compared in the methods that have both. The methods disagree on it if two put it in opposite orders, each by more than any stated margin, and it's otherwise too close to tell if one is within that margin. Signs are counted likewise. A percentage is null where the mean size is within the margin. Agreement between methods doesn't show that they're right.", "quantities": [{"quantity": "the barrier from the start, in eV", "methods_and_checks": ["Plane-wave PAW DFT, with waves that fade out about a cutoff of 510 eV and end at 561, the one k-point (¼, ¼, ¼) and 0.01 eV of Gaussian smearing. A learned potential proposed each route, and r²SCAN and HSE06 each relaxed its ends and its elastic band, unless a member's note says otherwise. The other hybrids are single points on HSE06's path, and the other functionals on r²SCAN's. Each member has its own lowest route, so the partner atoms can differ, as well as what the series changes. A route has a start and an end. Each is this route's own local minimum, with the reactants or the products side by side, and their lowest form can lie well under it. A site alone was relaxed once from the clean stack's structure, with no search for lower forms. Against 10 measured activation energies of H₂'s reaction with dangling bonds and of the H's loss, with zero-point terms, HSE06 was 0.35 eV off on average (16% of their size). That missed our marks, but beat predicting no change between like cases. The others' mean misses were: HISS 0.36 eV (17%), r²SCAN 0.39 eV (18%). At the Si and Ge of a channel, its barriers counted from H₂ in the gas were on average 0.33 eV too low (21%), and its energies to free an H atom 0.48 eV too high (18%). Some of the measured barriers count from H₂ dissolved in the oxide, which could move that first error by 0.1 eV (6%) either way. Those are all in Si, SiGe, SiC or SiO₂, and no other material's, passivant's or step's energy was checked."], "members": [{"member": "HF", "note": "In HSE06 and r²SCAN the H that is given off ends bonded to Ge3 and Ge4, and not as a free atom. In HSE06 the path passes a well of at least 0.32 eV, so it is more than one step, and only one of its tops was climbed. In r²SCAN the path passes a well of at least 0.35 eV, so it is more than one step, and only one of its tops was climbed. In r²SCAN another route's start, with the reactants placed otherwise, lies 0.12 eV under this one's, so the barrier from there is that much higher.", "HSE06": 1.27, "HISS": 1.21, "LC-ωPBE": 1.08, "r²SCAN": 1.15, "r²SCAN+rVV10": 1.16, "RPBE": 1.37}, {"member": "H₂", "note": "In HSE06 and r²SCAN the H that is given off ends bonded to Ge3, and not as a free atom. In HSE06 the path passes a well of at least 0.20 eV, so it is more than one step, and only one of its tops was climbed.", "HSE06": 1.35, "HISS": 1.5, "LC-ωPBE": 1.55, "r²SCAN": 1.31, "r²SCAN+rVV10": 1.31, "RPBE": 1.28}, {"member": "NH₃", "note": "In HSE06 and r²SCAN the step between the relaxed ends differs from its name, as Ge4–O154 also forms, Ge123–N194 also forms and Ge4–N194 is bonded at both ends. In HSE06 and r²SCAN the H that is given off ends bonded to Ge3, and not as a free atom.", "HSE06": 1.37, "HISS": 1.3, "LC-ωPBE": 0.88, "r²SCAN": 1.34, "r²SCAN+rVV10": 1.36}], "agreement": {"margin": 0.05, "all methods": {"on_each_member's_sign": {"agree": 3, "disagree": 0}, "on_each_pair's_order": {"agree": 0, "disagree": 2, "too_close_to_tell": 1}}, "HISS against HSE06": {"on_each_member's_sign": {"agree": 3, "disagree": 0}, "on_each_pair's_order": {"agree": 2, "disagree": 0, "too_close_to_tell": 1}, "mean_difference": 0.00667, "mean_absolute_difference_as_percent_of_the_mean_size": 7.0, "mean_absolute_difference_in_changes_between_members_as_percent_of_their_mean_size": 220.0}, "LC-ωPBE against HSE06": {"on_each_member's_sign": {"agree": 3, "disagree": 0}, "on_each_pair's_order": {"agree": 1, "disagree": 1, "too_close_to_tell": 1}, "mean_difference": -0.16, "mean_absolute_difference_as_percent_of_the_mean_size": 22.1, "mean_absolute_difference_in_changes_between_members_as_percent_of_their_mean_size": 690.0}, "r²SCAN against HSE06": {"on_each_member's_sign": {"agree": 3, "disagree": 0}, "on_each_pair's_order": {"agree": 2, "disagree": 0, "too_close_to_tell": 1}, "mean_difference": -0.0633, "mean_absolute_difference_as_percent_of_the_mean_size": 4.8, "mean_absolute_difference_in_changes_between_members_as_percent_of_their_mean_size": 90.0}, "r²SCAN+rVV10 against HSE06": {"on_each_member's_sign": {"agree": 3, "disagree": 0}, "on_each_pair's_order": {"agree": 2, "disagree": 0, "too_close_to_tell": 1}, "mean_difference": -0.0533, "mean_absolute_difference_as_percent_of_the_mean_size": 4.0, "mean_absolute_difference_in_changes_between_members_as_percent_of_their_mean_size": 100.0}, "RPBE against HSE06": {"on_each_member's_sign": {"agree": 2, "disagree": 0}, "on_each_pair's_order": {"agree": 0, "disagree": 1}, "mean_difference": 0.015, "mean_absolute_difference_as_percent_of_the_mean_size": 6.5, "mean_absolute_difference_in_changes_between_members_as_percent_of_their_mean_size": 212.5}}}, {"quantity": "the reaction energy, in eV", "methods_and_checks": ["Plane-wave PAW DFT, with waves that fade out about a cutoff of 510 eV and end at 561, the one k-point (¼, ¼, ¼) and 0.01 eV of Gaussian smearing. A learned potential proposed each route, and r²SCAN and HSE06 each relaxed its ends and its elastic band, unless a member's note says otherwise. The other hybrids are single points on HSE06's path, and the other functionals on r²SCAN's. Each member has its own lowest route, so the partner atoms can differ, as well as what the series changes. A route has a start and an end. Each is this route's own local minimum, with the reactants or the products side by side, and their lowest form can lie well under it. A site alone was relaxed once from the clean stack's structure, with no search for lower forms. Against 10 measured activation energies of H₂'s reaction with dangling bonds and of the H's loss, with zero-point terms, HSE06 was 0.35 eV off on average (16% of their size). That missed our marks, but beat predicting no change between like cases. The others' mean misses were: HISS 0.36 eV (17%), r²SCAN 0.39 eV (18%). At the Si and Ge of a channel, its barriers counted from H₂ in the gas were on average 0.33 eV too low (21%), and its energies to free an H atom 0.48 eV too high (18%). Some of the measured barriers count from H₂ dissolved in the oxide, which could move that first error by 0.1 eV (6%) either way. Those are all in Si, SiGe, SiC or SiO₂, and no other material's, passivant's or step's energy was checked."], "members": [{"member": "HF", "note": "In HSE06 and r²SCAN the H that is given off ends bonded to Ge3 and Ge4, and not as a free atom. In HSE06 the path passes a well of at least 0.32 eV, so it is more than one step, and only one of its tops was climbed. In r²SCAN the path passes a well of at least 0.35 eV, so it is more than one step, and only one of its tops was climbed. In r²SCAN another route's start, with the reactants placed otherwise, lies 0.12 eV under this one's, so the barrier from there is that much higher.", "HSE06": 0.63, "HISS": 0.5, "LC-ωPBE": 0.37, "r²SCAN": 0.55, "r²SCAN+rVV10": 0.58, "RPBE": 0.83}, {"member": "H₂O", "note": "In r²SCAN the H that is given off ends bonded to Ge15, and not as a free atom. In r²SCAN the program warned that an end may lie above its minimum, which would make the barrier from it too low. In r²SCAN the path passes a well of at least 0.35 eV, so it is more than one step, and only one of its tops was climbed. In r²SCAN the path dips at least 0.13 eV under its end on that side of the top, so the barrier from that dip is higher. The hybrids' values are single points on r²SCAN's path.", "HSE06": 1.05, "HISS": 1.04, "LC-ωPBE": 0.83, "r²SCAN": 1.01, "r²SCAN+rVV10": 1.02, "RPBE": 1.07}], "agreement": {"margin": 0.05, "all methods": {"on_each_member's_sign": {"agree": 2, "disagree": 0}, "on_each_pair's_order": {"agree": 1, "disagree": 0}}, "HISS against HSE06": {"on_each_member's_sign": {"agree": 2, "disagree": 0}, "on_each_pair's_order": {"agree": 1, "disagree": 0}, "mean_difference": -0.07, "mean_absolute_difference_as_percent_of_the_mean_size": 8.3, "mean_absolute_difference_in_changes_between_members_as_percent_of_their_mean_size": 28.6}, "LC-ωPBE against HSE06": {"on_each_member's_sign": {"agree": 2, "disagree": 0}, "on_each_pair's_order": {"agree": 1, "disagree": 0}, "mean_difference": -0.24, "mean_absolute_difference_as_percent_of_the_mean_size": 28.6, "mean_absolute_difference_in_changes_between_members_as_percent_of_their_mean_size": 9.5}, "r²SCAN against HSE06": {"on_each_member's_sign": {"agree": 2, "disagree": 0}, "on_each_pair's_order": {"agree": 1, "disagree": 0}, "mean_difference": -0.06, "mean_absolute_difference_as_percent_of_the_mean_size": 7.1, "mean_absolute_difference_in_changes_between_members_as_percent_of_their_mean_size": 9.5}, "r²SCAN+rVV10 against HSE06": {"on_each_member's_sign": {"agree": 2, "disagree": 0}, "on_each_pair's_order": {"agree": 1, "disagree": 0}, "mean_difference": -0.04, "mean_absolute_difference_as_percent_of_the_mean_size": 4.8, "mean_absolute_difference_in_changes_between_members_as_percent_of_their_mean_size": 4.8}, "RPBE against HSE06": {"on_each_member's_sign": {"agree": 2, "disagree": 0}, "on_each_pair's_order": {"agree": 1, "disagree": 0}, "mean_difference": 0.11, "mean_absolute_difference_as_percent_of_the_mean_size": 13.1, "mean_absolute_difference_in_changes_between_members_as_percent_of_their_mean_size": 42.9}}}, {"quantity": "the top's height over the separated reactants, with the site neutral, any molecule in the gas and any carrier at the band edge of Ge, in eV", "methods_and_checks": ["Plane-wave PAW DFT, with waves that fade out about a cutoff of 510 eV and end at 561, the one k-point (¼, ¼, ¼) and 0.01 eV of Gaussian smearing. A learned potential proposed each route, and r²SCAN and HSE06 each relaxed its ends and its elastic band, unless a member's note says otherwise. The other hybrids are single points on HSE06's path, and the other functionals on r²SCAN's. Each member has its own lowest route, so the partner atoms can differ, as well as what the series changes. A route has a start and an end. Each is this route's own local minimum, with the reactants or the products side by side, and their lowest form can lie well under it. A site alone was relaxed once from the clean stack's structure, with no search for lower forms. Against 10 measured activation energies of H₂'s reaction with dangling bonds and of the H's loss, with zero-point terms, HSE06 was 0.35 eV off on average (16% of their size). That missed our marks, but beat predicting no change between like cases. The others' mean misses were: HISS 0.36 eV (17%), r²SCAN 0.39 eV (18%). At the Si and Ge of a channel, its barriers counted from H₂ in the gas were on average 0.33 eV too low (21%), and its energies to free an H atom 0.48 eV too high (18%). Some of the measured barriers count from H₂ dissolved in the oxide, which could move that first error by 0.1 eV (6%) either way. Those are all in Si, SiGe, SiC or SiO₂, and no other material's, passivant's or step's energy was checked."], "members": [{"member": "HF", "note": "In HSE06 and r²SCAN the H that is given off ends bonded to Ge3 and Ge4, and not as a free atom. In HSE06 the path passes a well of at least 0.32 eV, so it is more than one step, and only one of its tops was climbed. In r²SCAN the path passes a well of at least 0.35 eV, so it is more than one step, and only one of its tops was climbed. In r²SCAN another route's start, with the reactants placed otherwise, lies 0.12 eV under this one's, so the barrier from there is that much higher.", "HSE06": 1.38, "HISS": 1.29, "LC-ωPBE": 1.19, "r²SCAN": 1.05, "r²SCAN+rVV10": 0.9, "RPBE": 1.84}, {"member": "H₂", "note": "In HSE06 and r²SCAN the H that is given off ends bonded to Ge3, and not as a free atom. In HSE06 the path passes a well of at least 0.20 eV, so it is more than one step, and only one of its tops was climbed.", "HSE06": 1.72, "HISS": 1.8, "LC-ωPBE": 1.89, "r²SCAN": 1.61, "r²SCAN+rVV10": 1.51, "RPBE": 1.94}, {"member": "NH₃", "note": "In HSE06 and r²SCAN the step between the relaxed ends differs from its name, as Ge4–O154 also forms, Ge123–N194 also forms and Ge4–N194 is bonded at both ends. In HSE06 and r²SCAN the H that is given off ends bonded to Ge3, and not as a free atom.", "HSE06": 1.5, "HISS": 1.36, "LC-ωPBE": 1.13, "r²SCAN": 1.23, "r²SCAN+rVV10": 0.99, "RPBE": 2.28}], "agreement": {"margin": 0.05, "all methods": {"on_each_member's_sign": {"agree": 3, "disagree": 0}, "on_each_pair's_order": {"agree": 1, "disagree": 2}}, "HISS against HSE06": {"on_each_member's_sign": {"agree": 3, "disagree": 0}, "on_each_pair's_order": {"agree": 3, "disagree": 0}, "mean_difference": -0.05, "mean_absolute_difference_as_percent_of_the_mean_size": 6.7, "mean_absolute_difference_in_changes_between_members_as_percent_of_their_mean_size": 64.7}, "LC-ωPBE against HSE06": {"on_each_member's_sign": {"agree": 3, "disagree": 0}, "on_each_pair's_order": {"agree": 2, "disagree": 1}, "mean_difference": -0.13, "mean_absolute_difference_as_percent_of_the_mean_size": 15.9, "mean_absolute_difference_in_changes_between_members_as_percent_of_their_mean_size": 158.8}, "r²SCAN against HSE06": {"on_each_member's_sign": {"agree": 3, "disagree": 0}, "on_each_pair's_order": {"agree": 3, "disagree": 0}, "mean_difference": -0.237, "mean_absolute_difference_as_percent_of_the_mean_size": 15.4, "mean_absolute_difference_in_changes_between_members_as_percent_of_their_mean_size": 64.7}, "r²SCAN+rVV10 against HSE06": {"on_each_member's_sign": {"agree": 3, "disagree": 0}, "on_each_pair's_order": {"agree": 3, "disagree": 0}, "mean_difference": -0.4, "mean_absolute_difference_as_percent_of_the_mean_size": 26.1, "mean_absolute_difference_in_changes_between_members_as_percent_of_their_mean_size": 88.2}, "RPBE against HSE06": {"on_each_member's_sign": {"agree": 3, "disagree": 0}, "on_each_pair's_order": {"agree": 2, "disagree": 1}, "mean_difference": 0.487, "mean_absolute_difference_as_percent_of_the_mean_size": 31.7, "mean_absolute_difference_in_changes_between_members_as_percent_of_their_mean_size": 164.7}}}, {"quantity": "the reaction energy between the separated reactants and products, in eV", "methods_and_checks": ["Plane-wave PAW DFT, with waves that fade out about a cutoff of 510 eV and end at 561, the one k-point (¼, ¼, ¼) and 0.01 eV of Gaussian smearing. A learned potential proposed each route, and r²SCAN and HSE06 each relaxed its ends and its elastic band, unless a member's note says otherwise. The other hybrids are single points on HSE06's path, and the other functionals on r²SCAN's. Each member has its own lowest route, so the partner atoms can differ, as well as what the series changes. A route has a start and an end. Each is this route's own local minimum, with the reactants or the products side by side, and their lowest form can lie well under it. A site alone was relaxed once from the clean stack's structure, with no search for lower forms. Against 10 measured activation energies of H₂'s reaction with dangling bonds and of the H's loss, with zero-point terms, HSE06 was 0.35 eV off on average (16% of their size). That missed our marks, but beat predicting no change between like cases. The others' mean misses were: HISS 0.36 eV (17%), r²SCAN 0.39 eV (18%). At the Si and Ge of a channel, its barriers counted from H₂ in the gas were on average 0.33 eV too low (21%), and its energies to free an H atom 0.48 eV too high (18%). Some of the measured barriers count from H₂ dissolved in the oxide, which could move that first error by 0.1 eV (6%) either way. Those are all in Si, SiGe, SiC or SiO₂, and no other material's, passivant's or step's energy was checked."], "members": [{"member": "HF", "note": "In HSE06 and r²SCAN the H that is given off ends bonded to Ge3 and Ge4, and not as a free atom. In HSE06 the path passes a well of at least 0.32 eV, so it is more than one step, and only one of its tops was climbed. In r²SCAN the path passes a well of at least 0.35 eV, so it is more than one step, and only one of its tops was climbed. In r²SCAN another route's start, with the reactants placed otherwise, lies 0.12 eV under this one's, so the barrier from there is that much higher.", "HSE06": 1.83, "HISS": 1.69, "LC-ωPBE": 1.5, "r²SCAN": 1.71, "r²SCAN+rVV10": 1.62, "RPBE": 2.22}, {"member": "H₂", "note": "In HSE06 and r²SCAN the H that is given off ends bonded to Ge3, and not as a free atom. In HSE06 the path passes a well of at least 0.20 eV, so it is more than one step, and only one of its tops was climbed.", "HSE06": 1.72, "HISS": 1.58, "LC-ωPBE": 1.41, "r²SCAN": 1.84, "r²SCAN+rVV10": 1.81, "RPBE": 2.12}], "agreement": {"margin": 0.05, "all methods": {"on_each_member's_sign": {"agree": 2, "disagree": 0}, "on_each_pair's_order": {"agree": 0, "disagree": 1}}, "HISS against HSE06": {"on_each_member's_sign": {"agree": 2, "disagree": 0}, "on_each_pair's_order": {"agree": 1, "disagree": 0}, "mean_difference": -0.14, "mean_absolute_difference_as_percent_of_the_mean_size": 7.9, "mean_absolute_difference_in_changes_between_members_as_percent_of_their_mean_size": 0.0}, "LC-ωPBE against HSE06": {"on_each_member's_sign": {"agree": 2, "disagree": 0}, "on_each_pair's_order": {"agree": 1, "disagree": 0}, "mean_difference": -0.32, "mean_absolute_difference_as_percent_of_the_mean_size": 18.0, "mean_absolute_difference_in_changes_between_members_as_percent_of_their_mean_size": 18.2}, "r²SCAN against HSE06": {"on_each_member's_sign": {"agree": 2, "disagree": 0}, "on_each_pair's_order": {"agree": 0, "disagree": 1}, "mean_difference": 0.0, "mean_absolute_difference_as_percent_of_the_mean_size": 6.8, "mean_absolute_difference_in_changes_between_members_as_percent_of_their_mean_size": 218.2}, "r²SCAN+rVV10 against HSE06": {"on_each_member's_sign": {"agree": 2, "disagree": 0}, "on_each_pair's_order": {"agree": 0, "disagree": 1}, "mean_difference": -0.06, "mean_absolute_difference_as_percent_of_the_mean_size": 8.5, "mean_absolute_difference_in_changes_between_members_as_percent_of_their_mean_size": 272.7}, "RPBE against HSE06": {"on_each_member's_sign": {"agree": 2, "disagree": 0}, "on_each_pair's_order": {"agree": 1, "disagree": 0}, "mean_difference": 0.395, "mean_absolute_difference_as_percent_of_the_mean_size": 22.3, "mean_absolute_difference_in_changes_between_members_as_percent_of_their_mean_size": 9.1}}}]}